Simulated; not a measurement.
{"fragment": "CCCCC", "formula": "C5", "face": "CsCl-type RuSi(110)", "about": "Part of a survey of atoms and small clusters of C, B, Si and P, some with N or O, which a precursor or co-reactant might leave in the thermal atomic layer deposition of RuSi on itself. The slab was cut from the crystal at rev-vdW-DF2's lattice (a = 2.931 Å), and is 6.3 Å thick, with its lowest 50% of atoms held and Ru and Si outermost. In rev-vdW-DF2 it had the lowest surface energy of 8 endings of 5 low-index faces that aren't polar, each in its smallest cell, at chemical potentials midway between those of the film's equilibria with its two neighbouring solids. In rev-vdW-DF2's tests of this slab with Cl, CO and an adatom, a finer k-mesh than the energies' moved an energy of adsorption by up to 0.03 eV (1.5%), a wider cell (where the site was the same) by 0.02 eV (1.1%), and more held layers by 0.04 eV (2.2%), where the percentages are of those energies' mean size. The film is taken to be this form of the crystal, though it may grow in another, or be amorphous.", "method": "Plane-wave PAW DFT. rev-vdW-DF2 made the structures and vibrations, from starts that learned potentials proposed, and r²SCAN+rVV10, optB88-vdW and RPBE are single points on those structures. optB88-vdW is close kin to rev-vdW-DF2, so their agreement shows little, and RPBE has no dispersion, so it binds large fragments too weakly. A star marks what is adsorbed. Each fragment is alone in its cell on a clean face, where a film that grows is crowded and rough. Energies are electronic, with no zero-point energy unless they say so. The slab is Ru32Si32, with its lowest 32 atoms held, in a cell of 0.97 nm² by 22.5 Å, with a dipole correction. Its k-mesh is 2×2 shifted for structures and 3×3 for energies, which are extrapolated from a Gaussian smearing of 0.2 eV. Each energy had a search for lower electronic states. rev-vdW-DF2's also tested for a magnet, and the other methods have spin only where it found one. Free molecules and solids were relaxed in rev-vdW-DF2 too, in cells and meshes of their own, and each method has one cutoff for them and the slab. Atoms count as bonded within 1.22 times the sum of their covalent radii plus 0.1 Å, and hollows of different stacking aren't told apart. Wavenumbers are with the slab held still, so by the reduced mass the stretch of a bond to one of its atoms is too low, by up to about half where that atom is much the lighter.", "search": "The learned potential PET-MAD relaxed 112 starts, which were made by docking it at random sites. It then tried 96 changes to the lowest. Another learned potential relaxed 144 more starts. DFT relaxed 5 of the proposed structures.", "known_errors": ["Against 9 binding energies of H, O and small molecules on Ru, Rh and Ir, derived from measurements, the mean absolute error was 0.33 eV (29% of the mean size) in rev-vdW-DF2, 0.49 (43%) in r²SCAN+rVV10, 0.33 (29%) in optB88-vdW and 0.29 (25%) in RPBE. In rev-vdW-DF2, all of them were too strong. RPBE's error is mostly that of NH₃ and two alkanes, which it binds too weakly or not at all. In rev-vdW-DF2, 7 differences between them of over 0.2 eV (0.61 on average) were 25% off, and 100% had the right sign. So rev-vdW-DF2 missed our pass mark (0.2 eV and 25%, with differences under 50% off and 85% right in sign). Trends between faces are barely tested. No measured case had a halogen, a precursor or a large ligand, or was on Mo or a compound.", "No measured case had B, Si, P, a bare cluster or a C–C scission, and the error in an energy of formation grows with each atom.", "A random 75 early fragments were searched again, about three times as hard and from another seed. In rev-vdW-DF2 that found a state over 0.1 eV lower (3% of a mean formation energy) in 6 of them, by at most 0.8 eV. The larger ones among them had had about 50 to 65 starts on PET-MAD, where later ones have 112."], "first_starts_that_became_something_else_on_PET-MAD": {"ring-C5*": 1}, "formation_energy_eV": {"reaction": "5 CH4(g) → CCCCC* + 10 H2(g)", "rev-vdW-DF2": 10.22, "r²SCAN+rVV10": 11.24, "optB88-vdW": 10.22, "RPBE": 11.72, "range": "1.50 eV, 14% of their mean size (1.02 eV without RPBE)", "signs": "agree"}, "formation_energy_per_atom_eV": {"rev-vdW-DF2": 2.04, "r²SCAN+rVV10": 2.25, "optB88-vdW": 2.04, "RPBE": 2.34}, "in_rev-vdW-DF2": {"bonded": "C to 2 Ru and 1 Si (×2); C to 1 Ru; C to 1 Si", "bonds_to_the_slab_Å": {"C1–Si(s)": [1.81], "C1–Ru(s)": [2.19, 2.22], "C2–Ru(s)": [2.33], "C4–Si(s)": [2.43], "C5–Si(s)": [1.96], "C5–Ru(s)": [2.14, 2.18]}, "own_bonds_Å": {"C1–C2": 1.33, "C2–C3": 1.33, "C3–C4": 1.3, "C4–C5": 1.32}, "bader_charge_e": -2.02, "bader_charges_e": {"C1": -0.93, "C2": -0.23, "C3": 0.1, "C4": -0.21, "C5": -0.75}, "work_function_eV": {"clean": 5.14, "with_it": 5.34}, "d_band_centre_of_the_bonded_atoms_when_clean_eV": -1.33, "largest_move_of_a_slab_atom_Å": 0.31, "wavenumbers_cm-1": "99 235 246 290 314 350 375 411 421 437 493 1014 1317 1695 1741", "poses_and_their_eV_above_it_on_the_structures_mesh": [["C to 2 Ru and 1 Si (×2); C to 1 Ru; C to 1 Si", 0.0], ["C to 2 Ru and 1 Si (×2)", 0.01], ["C to 2 Ru and 1 Si (×2); C to 1 Ru", 0.08], ["C to 1 Ru and 1 Si (×2); C to 1 Ru (×2); C to 2 Ru and 1 Si", 0.3], ["C to 2 Ru and 1 Si (×2); C to 1 Si; C to 1 Ru and 1 Si; C to 1 Ru", 0.3]], "structure_Å": "C1 0.00 0.00 1.22; C2 0.65 -0.91 1.94; C3 1.57 -1.52 2.67; C4 2.65 -2.08 2.22; C5 3.48 -2.51 1.28; Si(s) -1.20 0.79 0.11; Ru(s) -0.06 -1.79 -0.10; Ru(s) 1.62 0.58 -0.14; Si(s) 2.42 -1.74 -0.18; Ru(s) 5.02 -1.88 -0.06; Ru(s) 3.37 -4.21 -0.08"}, "run_times": ["a search for a fragment's poses with the learned potential PET-MAD (69 atoms): 455 s on 16 vCPUs (Intel Xeon).", "relaxations with a learned potential, and not DFT (69 atoms): 16 s on one shared H100.", "rev-vdW-DF2 relaxation of a slab, 6 runs (64 to 69 atoms): 22 to 237 s each on 16 vCPUs (AMD EPYC, Intel Xeon).", "rev-vdW-DF2 single point on a slab, with a search for lower electronic states, 4 runs (64 to 69 atoms): 13 to 371 s each on 16 vCPUs (AMD EPYC, Intel Xeon).", "r²SCAN+rVV10 single point on a slab, with a search for lower electronic states, 2 runs (64 to 69 atoms): 57 to 89 s each on 16 vCPUs (AMD EPYC).", "optB88-vdW single point on a slab, with a search for lower electronic states, 2 runs (64 to 69 atoms): 25 to 42 s each on 16 vCPUs (AMD EPYC, Intel Xeon).", "RPBE single point on a slab, with a search for lower electronic states, 2 runs (64 to 69 atoms): 15 to 48 s each on 16 vCPUs (AMD EPYC, Intel Xeon).", "rev-vdW-DF2 force constants of an adsorbate by finite differences in the DFT code (69 atoms): 345 s on 16 vCPUs (AMD EPYC)."]}